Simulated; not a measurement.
{"formula": "SrCoAuP", "space_group": "P4/nmm", "property": "electric field gradients and quadrupole couplings", "method": {"name": "r²SCAN", "program": "dft", "known_error": "These runs use the DFT code's usual PAW data, as the ground state did."}, "notes": ["The gradients are for atoms at rest. Vzz is the tensor's principal value of largest size. A coupling is the size of eQVzz/h, for the isotope's tabulated quadrupole moment Q (Stone, IAEA, INDC(NDS)-0833, 2021).", "Spin–orbit coupling is left out, which can move the gradients at and beside Au. In our tests it moved some heavy elements' by next to nothing, and Bi's in Bi₂Se₃ by over half.", "The gradients are those of the magnetic state, whose order, uneven filling of the orbitals or slight distortion can give a site a gradient or an asymmetry that the structure's symmetry forbids. Where it makes a site's atoms differ, the largest is given. An NQR line leaves out the hyperfine field of that order, which would split it.", "The remaining notes are on the crystal's structure and ground state.", "r²SCAN puts the magnetic metals Cr, Fe and Co too low in energy beside many of their compounds, so one that has been made can seem unstable, most of all where that element is among its competing phases.", "r²SCAN can give a metal moments that are too large, or that the real one lacks, and can choose the wrong order."], "caution": "Some of these results are doubtful; see the notes after them.", "structure": {"origin_choice": 2, "cell": {"a": 3.847, "c": 10.695}, "sites": [["Sr", "2c", 0.25, 0.25, 0.2525], ["Co", "2a", 0.75, 0.25, 0], ["Au", "2b", 0.75, 0.25, 0.5], ["P", "2c", 0.25, 0.25, 0.8969]], "relaxed_in": "r²SCAN", "starting_structure": "a calculated one from the Alexandria database"}, "values": {"sites": {"Sr": {"Vzz_1e21_V_per_m2": -6.4, "asymmetry": 0.0, "isotope": "87Sr", "quadrupole_coupling_size_MHz": 47.2, "highest_NQR_line_MHz": 7.87}, "Co": {"Vzz_1e21_V_per_m2": -2.52, "asymmetry": 0.0, "isotope": "59Co", "quadrupole_coupling_size_MHz": 25.6, "highest_NQR_line_MHz": 5.49}, "Au": {"Vzz_1e21_V_per_m2": 40.0, "asymmetry": 0.0, "Vzz_axis": "along c", "isotope": "197Au", "quadrupole_coupling_size_MHz": 529, "highest_NQR_line_MHz": 264}, "P": {"Vzz_1e21_V_per_m2": 0.18, "asymmetry": 0.0}}}, "ground_state": {"method": "r²SCAN", "program": "dft", "energy_above_hull_meV_per_atom": 61, "magnetic_order": "antiferromagnetic", "kind_of_order_is_decided_in_this_method": false}, "notes_on_the_results": {"notes": ["By Löwdin's projections in the DFT code, Au's d orbitals hold 9.69 electrons, and dxy + dx²−y² − (dxz + dyz)/2 − dz² is −0.01, with z along the axis of Vzz. These counts move charge from anions to cations, so they compare only between sites with like neighbours, and to about 0.03 electron. A positive imbalance makes Vzz more positive, but uneven p orbitals, which aren't counted, often outweigh it.", "The gradient at Au is less sure than the known error says. Those of linear gold(I) were 11 to 38% too small, and those of square-planar gold(III) up to 1.9 mm/s off, most of all where the measured one is near zero.", "At Sr, Co and P, a coarser mesh of k-points may change the gradient by up to a quarter, or by 0.04 × 10²¹ V/m² where it is small.", "The remaining notes are on the crystal's structure and ground state.", "The magnetic order is undecided, since the lowest states are too close to rank with confidence."]}, "run_times": {"this_property": ["r²SCAN single point with electric field gradients (16 atoms, 576 k-points, spin-polarised): 89 s on 16 vCPUs (Intel Xeon).", "r²SCAN single point with electric field gradients on a coarser k-mesh as a check (16 atoms, 324 k-points, spin-polarised): 3.6 min on 4 vCPUs (Intel Xeon).", "r²SCAN single point (16 atoms, 392 k-points, spin-polarised): 46 s on 16 vCPUs (AMD EPYC).", "Together these used 51 vCPU-minutes."]}}